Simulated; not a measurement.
{"formula": "La2Ti2O7", "space_group": "P2_1", "property": "relaxed structure and ground state", "method": {"name": "r²SCAN0", "program": "dft", "in_general": "The crystal is relaxed with density functional theory in a plane-wave PAW code, using r²SCAN0, a hybrid of r²SCAN with a quarter of exact exchange, with spin. DFT starts from a learned potential's guess (PET-MAD or PET-OMat) where that lies near the starting structure, and from the starting structure too where the guess goes far. A few collinear magnetic orders are tried wherever a moment survives, and the relaxation keeps the starting symmetry unless such an order lowers it. All this is at 0 K, for perfectly ordered crystals, without zero-point energy, spin–orbit coupling, a Hubbard U or long-range dispersion forces. Here r²SCAN relaxes each crystal first and searches its magnetic orders. r²SCAN0 then relaxes it again on a coarser k-mesh, and its energy is corrected to the usual mesh by the change that r²SCAN shows between the two. In HSE06, where we tested it, that leaves an error of about 2 meV per atom in an insulator, and up to 20 in a metal. Where both functionals give a crystal no moments and a gap of over 0.15 eV, and r²SCAN shows that the coarser mesh displaces its structure, that is corrected in the same way."}, "values": {"volume_Å3_per_atom": 12.53, "density_g_per_cm3": 5.85, "band_gap_eV": 5.61, "least_direct_gap_eV": 5.64, "magnetic_order": "none"}, "structure": {"cell": {"a": 7.746, "b": 5.533, "c": 13.007, "beta": 98.58}, "sites": [["La", "2a", 0.1476, 0, 0.0822], ["La", "2a", 0.2263, 0.5887, 0.4016], ["La", "2a", 0.2789, 0.0937, 0.6139], ["La", "2a", 0.3505, 0.5417, 0.8896], ["Ti", "2a", 0.0316, 0.5828, 0.6187], ["Ti", "2a", 0.0778, 0.0522, 0.8224], ["Ti", "2a", 0.417, 0.5479, 0.1744], ["Ti", "2a", 0.4727, 0.084, 0.3796], ["O", "2a", 0.0315, 0.3294, 0.5166], ["O", "2a", 0.0305, 0.8911, 0.6866], ["O", "2a", 0.087, 0.7927, 0.9073], ["O", "2a", 0.1002, 0.3811, 0.7248], ["O", "2a", 0.1212, 0.2717, 0.9297], ["O", "2a", 0.174, 0.6282, 0.1953], ["O", "2a", 0.2236, 0.0506, 0.3936], ["O", "2a", 0.2733, 0.6555, 0.5935], ["O", "2a", 0.3272, 0.0223, 0.8079], ["O", "2a", 0.3841, 0.2785, 0.1029], ["O", "2a", 0.4032, 0.7617, 0.0618], ["O", "2a", 0.4387, 0.3961, 0.315], ["O", "2a", 0.4775, 0.3283, 0.5187], ["O", "2a", 0.4876, 0.8879, 0.2719]], "relaxed_in": "r²SCAN0", "starting_structure": "a measured one from the Crystallography Open Database", "before_relaxation": {"space_group": "P2_1", "cell": {"a": 7.8, "b": 5.546, "c": 13.011, "beta": 98.6}, "sites": [["La", "2a", 0.1475, 0, 0.0836], ["La", "2a", 0.2259, 0.587, 0.4007], ["La", "2a", 0.2789, 0.0913, 0.6138], ["La", "2a", 0.3502, 0.5387, 0.8909], ["Ti", "2a", 0.032, 0.5783, 0.6191], ["Ti", "2a", 0.078, 0.0467, 0.8228], ["Ti", "2a", 0.4167, 0.5438, 0.1737], ["Ti", "2a", 0.4729, 0.0815, 0.38], ["O", "2a", 0.03, 0.3173, 0.516], ["O", "2a", 0.033, 0.8813, 0.687], ["O", "2a", 0.089, 0.7873, 0.909], ["O", "2a", 0.098, 0.3723, 0.726], ["O", "2a", 0.121, 0.2633, 0.932], ["O", "2a", 0.175, 0.6203, 0.2], ["O", "2a", 0.224, 0.0423, 0.391], ["O", "2a", 0.275, 0.6433, 0.59], ["O", "2a", 0.327, 0.0183, 0.812], ["O", "2a", 0.387, 0.2723, 0.102], ["O", "2a", 0.401, 0.7523, 0.06], ["O", "2a", 0.441, 0.3863, 0.311], ["O", "2a", 0.479, 0.3153, 0.52], ["O", "2a", 0.483, 0.8783, 0.271]]}}, "measured": ["Measured at an unlisted temperature: a = 7.800 Å, b = 5.546 Å, c = 13.011 Å and β = 98.60° (Gasperin, Acta Crystallographica B, 1975; COD 1001022). The relaxed volume is 0.9% smaller. In the measured cell, the relaxed fractional coordinates put every atom within 0.07 Å of its measured place."], "notes_on_the_results": {"notes": ["Relaxed La₂Ti₂O₇: space group P2_1, 44 atoms in the primitive cell, 12.53 Å³ per atom, 5.85 g/cm³", "Neighbours: La1 has 7 O at 2.38 to 2.53 Å [2 more O at 3.39 to 3.44 Å]. La2 has 10 O at 2.38 to 2.98 Å [2 more O at 3.24 to 3.27 Å]. La3 has 9 O at 2.44 to 2.84 Å [3 more O at 3.10 to 3.12 Å]. La4 has 10 O at 2.43 to 3.11 Å. Ti1 has 6 O at 1.79 to 2.22 Å [TiO₆ octahedron, uneven bonds, angles 79 to 103°]. Ti2, Ti3 and Ti4 have 6 O (5 at 1.76 to 2.00 and 1 at 2.24 to 2.29 Å) [TiO₆ octahedron, uneven bonds, angles 78 to 103°]. O1 and O13 have 2 Ti (1 at 1.93 to 1.94 and 1 at 2.22 to 2.25 Å) (165° apart) and 3 La at 2.48 to 2.74 Å. O2, O6, O8 and O12 have 2 Ti at 1.92 to 2.00 Å (140 to 151° apart) and 2 La at 2.38 to 2.66 Å. O3, O5 and O11 have 1 Ti at 1.81 to 1.87 Å and 3 La at 2.42 to 2.53 Å. O4 and O14 have 2 Ti (1 at 1.79 and 1 at 2.24 to 2.29 Å) (153 to 155° apart) and 2 La at 2.67 to 2.81 Å. O7 has 2 Ti at 1.97 Å (166° apart) and 3 La (1 at 2.56, 1 at 2.84 and 1 at 2.98 Å). O9 has 2 Ti at 1.97 and 1.98 Å (165° apart) and 3 La (1 at 2.53, 1 at 2.86 and 1 at 3.06 Å). O10 has 1 Ti at 1.76 Å and 2 La at 2.38 and 2.43 Å. The shortest La–Ti distance is 3.32 Å, Ti–Ti 3.68 Å and La–La 3.86 Å.", "Formation energy: −3.727 eV per atom, from double hcp La (space group P6_3/mmc), ω-Ti (space group P6/mmm; r²SCAN0 puts this form 25 meV per atom lower than hcp Ti) and O₂ molecules.", "Magnetism: no moments.", "r²SCAN had relaxed the crystal to 12.73 Å³ per atom.", "Band gap (r²SCAN0): 5.61 eV, indirect, from a point near k = (0, 0.17, 0) to Γ. At their nearest, the two edges' k-points lie 0.19 Å⁻¹ apart. The least direct gap is 5.64 eV, at Γ. On this structure r²SCAN's gap is 3.36 eV, and its least direct gap is 3.39 eV. Here k is in the reciprocal axes of the conventional cell."]}, "run_times": {"this_calculation": ["The learned potential PET-MAD, first guess at the structure, which DFT may not use (44 atoms): 22 s on 4 vCPUs (AMD EPYC).", "r²SCAN single point, 3 runs (44 atoms): from 27 s (18 k-points, spin-polarised) to 36 s (80 k-points) on 16 vCPUs (AMD EPYC), summing to 97 s.", "r²SCAN single point (44 atoms, 9 k-points): 13 s on 4 vCPUs (AMD EPYC).", "r²SCAN relaxation (44 atoms, 18 k-points, 7 steps): 21 s on 16 vCPUs (AMD EPYC).", "r²SCAN0 relaxation (44 atoms, 9 k-points, 7 steps): 4.0 min on 16 vCPUs (AMD EPYC).", "r²SCAN single point with band energies, 2 runs (44 atoms, 18 k-points): 17 s (bands at 15 k-points) and 40 s (bands at 72 k-points) on 16 vCPUs (AMD EPYC).", "r²SCAN0 single point with band energies (44 atoms, 12 k-points, bands at 1 k-point): 2.0 min on 16 vCPUs (Intel Xeon).", "Together these used 2.4 vCPU-hours."]}}